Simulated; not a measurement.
{"formula": "Na2LiMnAs2", "space_group": "Ibam", "property": "plasma frequency and Fermi velocity", "method": {"name": "r²SCAN", "program": "The DFT code and BoltzTraP2 26.3.1", "known_error": "In our tests on 28 metals, its plasma frequencies missed the measured ones by 13% in the median and were mostly too high, most of all in the magnets Fe and FeSn, at 1.7 and 2.6 times the measured."}, "notes": ["BoltzTraP2 interpolated the bands from 1024 irreducible k-points. The sums over the Fermi surface are at 300 K, without spin–orbit coupling. The plasma frequency is Drude's, unscreened. All electrons are taken to have one mean free path λ, which isn't calculated. Correlations that make electrons heavier are left out.", "These are the figures of the magnetic order that is given, and can change much with that order.", "The remaining notes are on the crystal's structure and ground state.", "A non-collinear magnetic order, of which none was calculated, may be lower.", "r²SCAN can give a metal moments that are too large, or that the real one lacks, and can choose the wrong order."], "structure": {"cell": {"a": 5.973, "b": 13.826, "c": 6.019}, "sites": [["Na", "8j", 0.2367, 0.1764, 0], ["Li", "4a", 0, 0, 0.25], ["Mn", "4b", 0.5, 0, 0.25], ["As", "8j", 0.2313, 0.3947, 0]], "relaxed_in": "r²SCAN", "starting_structure": "a calculated one from the Alexandria database"}, "values": {"plasma_frequency_eV": 1.85, "rms_fermi_velocity_1e5_m_per_s": 3.48, "resistivity_times_mean_free_path_1e-16_ohm_m2": 54.6, "lowest_plasma_frequency_eV": 1.47, "highest_plasma_frequency_eV": 2.13, "resistivity_times_mean_free_path_along_best_axis_1e-16_ohm_m2": 42.2, "resistivity_times_mean_free_path_along_worst_axis_1e-16_ohm_m2": 87.1, "spin_polarisation_of_current_percent": 100}, "ground_state": {"method": "r²SCAN", "program": "dft", "energy_above_hull_meV_per_atom": 24, "magnetic_order": "ferromagnetic"}, "notes_on_the_results": {"notes": ["The plasma frequency is 2.13 eV along c, 1.88 along a and 1.47 along b, with a root mean square of 1.85.", "The resistivity times λ is 42.2 × 10⁻¹⁶ Ω m² along c, 50.5 along a and 87.1 along b, with a harmonic mean of 54.6.", "The mean plasma frequency is 1.85 eV for the majority spin and 0.00 eV for the minority spin, which add in squares. In these sums the two spins have 0.22 and 0.00 states per eV and atom. With one relaxation time, the current's spin polarisation is 100%, in favour of the majority spin."]}, "run_times": {"this_property": ["r²SCAN single point with band energies, 8 runs (12 atoms, 432 k-points, spin-polarised): from 17 s (bands at 59 k-points) to 2.3 min (bands at 512 k-points) on 16 vCPUs, summing to 6.8 min.", "BoltzTraP2, band interpolation and Boltzmann transport, 4 runs (12 atoms, 6 bands): from 2 s (59 irreducible k-points) to 7 s (1,024 irreducible k-points) on 4 vCPUs (AMD EPYC), summing to 15 s.", "Together these used 1.8 vCPU-hours."]}}